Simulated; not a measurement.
{"formula": "CdBiSb", "space_group": "P1", "property": "Bader charges", "method": {"name": "r²SCAN+rVV10, with Bader's analysis of the density", "program": "our DFT code", "known_error": "In our tests on over 100 crystals, our DFT code's and VASP's mean charges of an element differed by 0.01 e in the median, and by about 0.3 e at most, in perchlorates, where our DFT code's match a calculation with all the electrons."}, "notes": ["A Bader charge is not an oxidation state: in a salt it's usually smaller, and in an alloy it also counts how the atoms share the space.", "Our own script averages the atoms' charges, and gives any maximum of the density on a bond between two like atoms of a non-metal or metalloid to those atoms.", "Electrons between the atoms, as in an electride, count as an atom's unless the density has a maximum there.", "The values leave out spin–orbit coupling."], "structure": {"cell": {"a": 4.249, "b": 6.438, "c": 6.906, "alpha": 103.76, "beta": 108.59, "gamma": 89.9}, "sites": [["Cd", "1a", 0, 0, 0], ["Cd", "1a", 0.0115, 0.4895, 0.0094], ["Bi", "1a", 0.3583, 0.1824, 0.6916], ["Bi", "1a", 0.3751, 0.6608, 0.6981], ["Sb", "1a", 0.6608, 0.0503, 0.3289], ["Sb", "1a", 0.6674, 0.6073, 0.3342]], "relaxed_in": "r²SCAN+rVV10", "starting_structure": "a calculated one from the Alexandria database"}, "values": {"mean_charges_e": {"Cd": 0.17, "Bi": 0.02, "Sb": -0.18}, "mean_basin_volumes_Å3": {"Cd": 23.9, "Bi": 31.1, "Sb": 31.6}}, "ground_state": {"method": "r²SCAN+rVV10", "program": "our DFT code", "energy_above_hull_meV_per_atom": 116, "magnetic_order": "none"}, "run_times": {"this_property": ["Our DFT code, r²SCAN+rVV10 single point with Bader charges (6 atoms, 560 k-points): 23 s on 16 vCPUs (AMD EPYC)."]}}